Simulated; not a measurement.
{"formula": "Ag2NiF4", "space_group": "Pbam", "property": "altermagnetism and spin splitting", "method": {"name": "r²SCAN+U (U = 2.4 eV on Ni)", "program": "dft", "known_error": "Its classing of a given order agreed with a second analysis for all 137 antiferromagnets in our tests, and r²SCAN overstated the largest splitting by 40% in the one metal that we set against photoemission (Yang et al., arXiv:2405.12575)."}, "notes": ["These values belong to the calculated collinear order, which may well not be the real one, and another order would have others.", "A mean splitting is over a k-mesh with points where symmetry allows no splitting, which in our tests made it typically 5% too low, and can hide most of a small one.", "The remaining notes are on the crystal's structure and ground state.", "In our tests on five chlorides and bromides, the gap in r²SCAN with a U was up to 1.5 eV too narrow. We have tested no fluoride, whose gap may be several eV too narrow.", "r²SCAN+U can choose the wrong magnetic order, or give one to a crystal that really has none."], "caution": "Some of these results are doubtful; see the notes after them.", "values": {"is_altermagnet": true, "largest_spin_moment_within_a_sphere_μB": 1.74, "wave_type": "d", "mean_splitting_in_the_top_1_eV_of_filled_states_eV": 0.009, "mean_splitting_in_the_bottom_1_eV_of_empty_states_eV": 0.005, "largest_splitting_in_those_filled_states_eV": 0.119, "is_clearly_below_other_sorts_of_order": false, "best_other_order_less_best_altermagnet_meV_per_magnetic_atom": 0.2}, "structure": {"cell": {"a": 6.213, "b": 9.48, "c": 3.064}, "sites": [["Ag", "4g", 0.0433, 0.3444, 0], ["Ni", "2b", 0, 0, 0.5], ["F", "4g", 0.1891, 0.0647, 0], ["F", "4h", 0.1548, 0.8177, 0.5]], "relaxed_in": "r²SCAN+U (U = 2.4 eV on Ni)", "starting_structure": "a calculated one from the Alexandria database"}, "ground_state": {"method": "r²SCAN+U", "program": "dft", "energy_above_hull_meV_per_atom": 1, "magnetic_order": "antiferromagnetic", "kind_of_order_is_decided_in_this_method": false}, "notes_on_the_results": {"notes": ["In the calculated order, spins are parallel out to 3.06 Å, and opposed in all of the Ni–Ni pairs at 5.67 Å and in none at 6.13 Å. The real crystal's pattern can be another.", "It is an altermagnet, of d-wave type. No translation or inversion takes one spin's atoms to the other's, but a twofold screw rotation does. So the two spins' bands are split, with a sign that changes across two surfaces through Γ. Of the orders that were searched, the best that isn't an altermagnet lies within 0.5 meV per Ni of it, which is too close to rank. That compares the best order of each sort on the structure and k-points of the search's rougher runs, and so leaves out what each gains by relaxing. An order that alternates from cell to cell is no altermagnet. For each of the 7 distinct ways to double the cell, the one that is most like this order was also run, with no atom moved from this order's own relaxed structure. The lowest of those, which alternates across the (010) planes, lies within 0.5 meV per Ni of it, which is too close to rank. The energy that is given for the best other order counts the lowest of the doubled cells too.", "The splittings leave out spin–orbit coupling, and are between each band and the same band of the other spin at its k-point. The largest splitting found in the top 1 eV of the filled states is 0.12 eV, between −0.85 and −0.73 eV from the valence top, at a point near k = (0.2, 0.33, 0). Bands are paired in order of energy, which understates a splitting where they cross. Here k is in the reciprocal axes of the conventional cell.", "The remaining notes are on the crystal's structure and ground state.", "The magnetic order is undecided, since the lowest states are too close to rank with confidence."]}, "run_times": {"this_property": ["r²SCAN+U single point, 8 runs (spin-polarised): from 15 s (14 atoms, 192 k-points) to 53 s (28 atoms, 96 k-points) on 16 vCPUs (AMD EPYC), summing to 4.8 min."]}}